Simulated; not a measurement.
{"formula": "Ti6Al2O", "space_group": "Fm-3m", "property": "relaxed structure and formation energy", "method": {"name": "r²SCAN", "program": "dft", "known_error": "On alloys and other crystals with few anions or none in our tests, it missed measured formation enthalpies by 0.05 eV per atom and volumes by 1.5% on average. Its competing phases and elements may have used one too. Put on one zero, their energies agreed within 0.13 meV per atom in nine of ten, but about one magnetic run in fifty ended in another state."}, "notes": ["A learned potential took the relaxation's first steps, and DFT finished it. No distortion of lower symmetry was looked for, except any that an order of spins or orbitals brings, so the crystal may be unstable against one.", "The hull is built from a list of measured and predicted phases of these elements, in the same method. Most of those were relaxed by a learned potential and then loosely by DFT, which in a few left the potential's cell as it was.", "In our tests the cohesive energies of 22 transition metals missed by 0.4 eV per atom on average, and a compound carries its elements' errors in proportion.", "The formation energy is relative to ω-Ti (lower in r²SCAN than its usual form), fcc Al and O₂ molecules."], "caution": "Some of these results are doubtful; see the notes after them.", "values": {"formation_energy_eV_per_atom": -0.905, "energy_above_hull_meV_per_atom": 17, "cohesive_energy_eV_per_atom": 5.14, "band_gap_eV": 0.0, "states_at_fermi_level_per_eV_per_atom": 0.12, "unenhanced_sommerfeld_coefficient_mJ_per_K2_per_mol_of_atoms": 0.29, "density_g_per_cm3": 4.4, "volume_Å3_per_atom": 14.99, "magnetic_order": "none", "dimensions_of_bonding": 3, "is_polar": false, "nearest_neighbours_Å": {"Ti–O": 2.11, "Ti–Al": 2.88}, "neighbours": {"Ti": "1 O at 2.11 Å, 8 Ti (4 at 2.77 and 4 at 2.99 Å) and 4 Al at 2.88 Å", "Al": "12 Ti at 2.88 Å [cuboctahedron]", "O": "6 Ti at 2.11 Å [OTi₆ octahedron]"}, "lowest_mixture_of_other_formulas": [{"formula": "Ti3AlO", "space_group": "Cmcm", "share_of_atoms": 0.556, "formation_energy_eV_per_atom": -1.385, "structure_is_from": "OQMD"}, {"formula": "Ti3Al", "space_group": "P6_3/mmc", "share_of_atoms": 0.444, "formation_energy_eV_per_atom": -0.296, "structure_is_from": "the Materials Project"}], "energy_above_that_mixture_meV_per_atom": -4}, "structure": {"cell": {"a": 8.142}, "sites": [["Ti", "24e", 0.2594, 0, 0], ["Al", "8c", 0.25, 0.25, 0.25], ["O", "4a", 0, 0, 0]], "relaxed_in": "r²SCAN", "before_relaxation": {"source": "a calculated one from the Alexandria database", "space_group": "Fm-3m", "cell": {"a": 8.175}, "sites": [["Ti", "24e", 0.2595, 0, 0], ["Al", "8c", 0.25, 0.25, 0.25], ["O", "4a", 0, 0, 0]]}}, "notes_on_the_results": {"notes": ["The states at the Fermi level are averaged over about 0.1 eV. Its bands overlap so little that this average may be what gives it most of them, so they and the Sommerfeld coefficient are only rough.", "The crystal lies 17 meV per atom above another structure of this formula, one built by analogy with a form of Ti₆In₂O, in space group P-3m1. That structure has a formation energy of −0.922 eV per atom and 15.0 Å³ per atom, and is listed with 9 atoms in its primitive cell. On its own mesh of k-points, that structure's gap is zero in r²SCAN.", "The relaxed crystal is itself among the listed phases, one from Alexandria.", "No lower state came from starting with parallel spins.", "Any gap is under 0.05 eV, as the valence and conduction bands touch or nearly do.", "Its bands, in r²SCAN, touch or overlap only slightly, and that functional can close a real gap."]}, "run_times": {"relaxation_and_ground_state": ["The learned potential PET-MAD, first guess at the structure, which DFT may not use (9 atoms): 15 s on 4 vCPUs (AMD EPYC).", "r²SCAN single point, 6 runs (9 atoms): from 3 s (6×6×6 k-mesh, light settings) to 12 s (4×4×4 k-mesh, spin-polarised) on 4 vCPUs, summing to 37 s.", "r²SCAN relaxation (9 atoms, 5×5×5 k-mesh, 6 steps): 8 s on 4 vCPUs (Intel Xeon 6975P-C).", "r²SCAN single point with band energies, 3 runs (9 atoms, 7×7×7 k-mesh): from 6 s (bands at 74 k-points) to 12 s (bands at 201 k-points) on 4 vCPUs, summing to 26 s.", "Together these used 5.7 vCPU-minutes."]}}